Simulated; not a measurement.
{"film": "amorphous In–Ga–Zn oxide (In:Ga:Zn = 2:1:3)", "defect": "an oxygen vacancy", "method": "Plane-wave PAW DFT in VASP 6.6.1, with the potentials In_d, Ga_d_GW, Zn, O and H, at 450 eV, in a periodic amorphous cell of about 72 metal atoms, made self-consistent at the one k-point (¼, ¼, ¼). Each run begins with a rough one in PBEsol, which in a charged cell gives a BRMIX warning, as it starts from neutral atoms. Every run is a single point at a structure that r²SCAN relaxed in our DFT code, in a cell that a learned potential had quenched. A defect's structure is a minimum from a search about one site. It needn't be the lowest there, nor its charge the stable one. The cell has one defect for about 100 O, and a uniform background cancels any charge. Its O are matched to the perfect film's by the least movement, which also names any vacant site, and a distance from the defect is from the nearest of that site and its H. The O K edge is the absorption of X-rays by one O's 1s electron, in the dipole approximation, as the mean of three polarisations. The cell is made self-consistent, without spin, with a whole 1s electron or half of one taken from that O and from the cell, in the meta-GGA r²SCAN or LAK. With that density held, the empty levels are found at four special k-points. A line's energy is its level, plus the cost in total energy of the whole hole in the same functional, plus one constant for each method, which puts crystalline ZnO's highest peak at 537.6 eV, the median of seven published spectra, which span 1.1 eV. Lines are Gaussians, 1 eV wide at half height, and there are no vibrations or excitations of a second electron. Everything is for 528 to 548 eV. The edge is where the cross-section first reaches 0.25 Mb, the mean energy is weighted by it, and a peak is a maximum that stands out by 3% of the highest. An initial-state shift is the depth of r²SCAN's 1s level with no hole, less the mean in the perfect cell. For that, the levels of the half of the atoms that lie furthest from the defect are aligned with the perfect cell's. The O is the hydroxyl's, or at a vacancy the one within 4 Å whose level the vacancy changes most, up or down. It's compared with the O at the same site of the perfect film. A film's spectrum would be the mean over all its O. The initial-state shifts aren't corrected for the charged defect's periodic images or background. In, Ga and Zn count as bonded to O within 2.65, 2.35 and 2.5 Å, and to H within 2.45, 2.2 and 2.25, and H to O within 1.3.", "film's_making": "The film is modelled by 7 cubic, periodic and stoichiometric cells of 162 atoms, with no surface and no hydrogen of their own. A learned potential cooled each from a melt, at 10 K/ps from 1,900 to 700 K, at no pressure. 3 more of this film's cells were dropped for beginning to crystallise. r²SCAN relaxed the cells to zero pressure, though a cube keeps a shear stress of about 1 GPa, and aged them: it put a vacancy (neutral, and +2) or a proton at each O, or a hydride beside each metal atom, relaxed, undid that and relaxed again, and kept any form that was over 0.04 eV lower with no O–O or metal–metal bond. A wider search can still find lower ones. A sputtered or ALD film isn't made so, and its structure may differ.", "known_errors": "At three sites in r²SCAN with a whole hole, a 3×3×3 mesh in place of the four k-points changed the cross-section by 1% on average, and moved the edge and peaks by at most 0.1 eV, though a faint peak can come or go. No larger cell was tried, and no second code has repeated a spectrum.", "lab_check": "Six measured peaks of crystalline β-Ga₂O₃, In₂O₃ and Mg(OH)₂ were compared with our nearest ones. On the scale that we had fixed beforehand, from the highest peaks of ZnO and MgO, r²SCAN's with a whole hole were 1.0 eV off on average, or 30% of the peaks' spacing, which misses our bar of 15%. That matched different peaks of MgO, so after seeing the spectra we set the scale here on ZnO alone. On it the miss is 0.5 eV (15%) with a whole hole in either functional, which is no fresh test. Half a hole does as well on the oxides, but gives no separate first peak in the hydroxide. The heights weren't checked, and we found no measured spectrum of a film like these or of a defect.", "series": "O K edges: oxygen vacancies in amorphous In–Ga–Zn oxide (In:Ga:Zn = 2:1:3)", "cell": {"name": "cell 7, site 72", "atoms_with_no_defect": "In24 Ga12 Zn36 O90", "side_Å": 12.76, "film's_density_g/cm³": 6.06}, "charge": "+2", "metals_about_the_vacant_site_in_the_perfect_film": "Ga2Zn2", "atoms_within_4_Å_of_the_defect_or_described_below,_by_their_numbers_in_this_cell,_xyz_in_Å": "the vacant site: 0.00 0.00 0.00; Ga 31: -1.78 -0.01 1.06; Zn 52: 1.77 -0.99 0.74; O 150: 0.70 -2.03 -0.52; O 130: -0.51 1.18 1.81; O 152: -1.77 -1.43 -0.25; Zn 37: 0.76 2.20 0.68; Ga 35: -0.62 -1.51 -1.81; O 94: 2.14 0.91 1.26; O 72: 0.65 2.43 -1.20; O 153: -2.77 1.25 0.18; O 127: -1.39 -0.12 -2.73; Zn 58: -0.79 -3.11 0.38; O 89: -2.02 -1.15 2.51; O 78: 1.55 -1.56 2.65; Zn 50: 2.28 1.86 -1.97; O 142: 3.41 -1.29 -0.26; Zn 45: -0.29 -2.05 3.04; In 10: -2.86 1.27 -1.97; Zn 46: 2.48 -2.68 -1.34", "about_this_form": ["A wider search in r²SCAN has since found a lower form at this site and charge."], "O": "atom 150", "is": "the most changed O within 4 Å", "neighbours_(and_how_many_O_each_metal_has)": "Ga at 1.91 Å (4 O), Zn at 1.96 Å (4 O), Zn at 2.04 Å (4 O), Zn at 2.07 Å (4 O)", "from_the_defect_Å": 2.21, "in_the_perfect_film": "Zn at 1.95 Å (4 O), Zn at 1.96 Å (4 O), Ga at 1.98 Å (5 O), Zn at 2.09 Å (5 O)", "moved_from_there_Å": 0.45, "initial-state_shift_in_r²SCAN_eV": 0.45, "of_which_the_change_from_the_perfect_film_eV": 0.76, "absorption_in_the_perfect_film": {"cross-section_in_Mb_at_every_0.5_eV_from_528_eV": {"r²SCAN, whole hole": "0.00 0.00 0.00 0.00 0.00 0.01 0.05 0.14 0.32 0.58 0.79 0.83 0.75 0.72 0.77 0.75 0.75 0.79 0.72 0.58 0.65 0.76 0.69 0.60 0.63 0.68 0.62 0.60 0.62 0.58 0.58 0.61 0.55 0.44 0.34 0.28 0.27 0.28 0.30 0.30 0.32", "r²SCAN, half a hole": "0.00 0.00 0.00 0.00 0.02 0.04 0.09 0.19 0.34 0.54 0.74 0.85 0.80 0.78 0.77 0.76 0.84 0.87 0.75 0.73 0.83 0.84 0.73 0.71 0.79 0.79 0.77 0.80 0.77 0.73 0.78 0.80 0.69 0.54 0.40 0.35 0.35 0.35 0.34 0.36 0.39", "LAK, whole hole": "0.00 0.00 0.00 0.00 0.00 0.02 0.07 0.17 0.38 0.63 0.79 0.78 0.70 0.70 0.74 0.73 0.74 0.77 0.68 0.56 0.63 0.73 0.65 0.57 0.59 0.63 0.58 0.57 0.61 0.58 0.57 0.59 0.54 0.44 0.35 0.28 0.27 0.28 0.29 0.30 0.33"}, "peaks_in_eV_(and_Mb)": {"r²SCAN, whole hole": "533.3 (0.84), 535.1 (0.77), 536.5 (0.79), 538.5 (0.76), 540.4 (0.68), 543.5 (0.61)", "r²SCAN, half a hole": "533.5 (0.85), 536.3 (0.88), 538.3 (0.86), 540.2 (0.80), 541.5 (0.80), 543.3 (0.80)", "LAK, whole hole": "533.2 (0.80), 536.4 (0.77), 538.5 (0.73), 540.5 (0.63), 542.0 (0.61), 543.5 (0.59)"}, "edge_eV": {"r²SCAN, whole hole": 531.83, "r²SCAN, half a hole": 531.72, "LAK, whole hole": 531.71}, "mean_energy_eV": {"r²SCAN, whole hole": 538.79, "r²SCAN, half a hole": 539.08, "LAK, whole hole": 538.75}}, "absorption_with_the_defect": {"cross-section_in_Mb_at_every_0.5_eV_from_528_eV": {"r²SCAN, whole hole": "0.00 0.00 0.00 0.00 0.00 0.01 0.04 0.11 0.25 0.54 0.91 1.10 1.03 0.92 0.88 0.77 0.60 0.55 0.61 0.67 0.60 0.55 0.56 0.58 0.57 0.55 0.52 0.49 0.46 0.45 0.43 0.47 0.55 0.57 0.55 0.55 0.52 0.48 0.44 0.40 0.41", "r²SCAN, half a hole": "0.00 0.00 0.00 0.00 0.01 0.02 0.06 0.14 0.29 0.51 0.78 1.00 1.08 1.10 1.10 0.90 0.70 0.69 0.77 0.75 0.69 0.68 0.66 0.68 0.70 0.67 0.62 0.57 0.54 0.49 0.49 0.60 0.68 0.67 0.68 0.66 0.62 0.56 0.48 0.46 0.51", "LAK, whole hole": "0.00 0.00 0.00 0.00 0.00 0.01 0.06 0.15 0.32 0.66 1.01 1.09 0.95 0.84 0.81 0.71 0.56 0.53 0.59 0.62 0.55 0.52 0.54 0.55 0.54 0.51 0.49 0.47 0.44 0.44 0.43 0.46 0.55 0.56 0.54 0.54 0.51 0.49 0.45 0.39 0.40"}, "peaks_in_eV_(and_Mb)": {"r²SCAN, whole hole": "533.6 (1.11), 537.5 (0.67), 544.3 (0.57)", "r²SCAN, half a hole": "534.8 (1.11), 537.1 (0.78), 540.0 (0.70), 545.1 (0.68)", "LAK, whole hole": "533.4 (1.09), 537.4 (0.63), 544.3 (0.57)"}, "edge_eV": {"r²SCAN, whole hole": 532.0, "r²SCAN, half a hole": 531.88, "LAK, whole hole": 531.85}, "mean_energy_eV": {"r²SCAN, whole hole": 539.0, "r²SCAN, half a hole": 539.19, "LAK, whole hole": 538.92}}, "change_from_the_perfect_film_eV": {"edge": {"r²SCAN, whole hole": 0.17, "r²SCAN, half a hole": 0.16, "LAK, whole hole": 0.14}, "mean energy": {"r²SCAN, whole hole": 0.21, "r²SCAN, half a hole": 0.11, "LAK, whole hole": 0.17}}, "run_times": ["r²SCAN ground state, with core levels and field gradients, in VASP, 2 runs (161 to 162 atoms): 465 to 515 s each on 16 vCPUs (Intel Xeon).", "r²SCAN single point with a core hole, and its absorption at that density, in VASP, 2 runs (161 to 162 atoms): 2,018 to 2,586 s each on 16 vCPUs (AMD EPYC).", "r²SCAN single point with half a core hole, and its absorption at that density, in VASP, 2 runs (161 to 162 atoms): 2,363 to 2,557 s each on 16 vCPUs (AMD EPYC).", "LAK single point with a core hole, and its absorption at that density, in VASP, 2 runs (161 to 162 atoms): 1,880 to 2,471 s each on 16 vCPUs (Intel Xeon).", "LAK ground state, with core levels and field gradients, in VASP, 2 runs (161 to 162 atoms): 457 to 786 s each on 16 vCPUs (AMD EPYC, Intel Xeon)."]}